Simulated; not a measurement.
{"formula": "Lu5In3", "space_group": "P6_3/mcm", "property": "relaxed structure and ground state", "method": {"name": "PBEsol", "program": "VASP 6.6.1", "in_general": "The crystal is relaxed with density functional theory in VASP, a plane-wave PAW code, using PBEsol, a GGA functional, with spin. DFT starts from a learned potential's guess (PET-MAD or PET-OMat) where that lies near the starting structure, and from the starting structure too where the guess goes far. A few collinear magnetic orders are tried wherever a moment survives, and the relaxation keeps the starting symmetry unless such an order lowers it. All this is at 0 K, for perfectly ordered crystals, without zero-point energy, spin–orbit coupling, a Hubbard U or long-range dispersion forces. VASP gives the energies, forces and stresses, and our own optimiser moves the atoms and the cell, with the stress corrected for the finite cutoff."}, "values": {"volume_Å3_per_atom": 26.03, "density_g_per_cm3": 9.72, "formation_energy_eV_per_atom": -0.363, "band_gap_eV": 0.0, "magnetic_order": "none"}, "structure": {"cell": {"a": 8.758, "c": 6.27}, "sites": [["Lu", "4d", "1/3", "2/3", 0], ["Lu", "6g", 0.2349, 0, 0.25], ["In", "6g", 0.5986, 0, 0.25]], "relaxed_in": "PBEsol", "starting_structure": "a calculated one from the Materials Project", "before_relaxation": {"space_group": "P6_3/mcm", "cell": {"a": 8.863, "c": 6.501}, "sites": [["Lu", "4d", "1/3", "2/3", 0], ["Lu", "6g", 0.2491, 0, 0.25], ["In", "6g", 0.6073, 0, 0.25]]}}, "notes_on_the_results": {"notes": ["Relaxed Lu₅In₃: space group P6_3/mcm, 16 atoms in the primitive cell, 26.03 Å³ per atom, 9.72 g/cm³", "Neighbours: Lu1 has 6 In at 3.10 Å and 8 Lu (2 at 3.13 and 6 at 3.77 Å). Lu2 has 5 In (2 at 3.06, 1 at 3.19 and 2 at 3.46 Å) and 10 Lu (2 at 3.56, 4 at 3.75 and 4 at 3.77 Å). In has 9 Lu at 3.06 to 3.46 Å and 2 In at 3.58 Å.", "Formation energy: −0.363 eV per atom, from hcp Lu (space group P6_3/mmc) and tetragonal In (space group I4/mmm).", "Magnetism: no moments. No lower state came from starting with parallel or opposed spins.", "Band gap (PBEsol): none, so it is a metal. The density of states at the Fermi level, averaged over about 0.1 eV, is 1.17 per eV per atom."]}, "run_times": {"this_calculation": ["VASP, PBEsol single point, 10 runs (16 atoms): from 64 s (80 k-points, light settings) to 7.3 min (80 k-points, spin-polarised, light settings) on 32 vCPUs, summing to 32 min.", "The learned potential PET-OMat, finite-difference Hessian to precondition DFT's relaxation (16 atoms): 7 s on 4 vCPUs (AMD EPYC).", "VASP, PBEsol relaxation (16 atoms, 80 k-points, 4 steps): 7.2 min on 32 vCPUs (AMD EPYC).", "VASP, PBEsol single point with band energies (16 atoms, 175 k-points, bands at 47 k-points): 8.0 min on 32 vCPUs (AMD EPYC).", "Together these used 25 vCPU-hours."]}}